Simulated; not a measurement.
{"formula": "GdTbAg2Se4", "space_group": "Cmm2", "property": "effective masses", "method": {"name": "r²SCAN without spin–orbit coupling or phonons, as the bare bands' conductivity masses, averaged over each edge's carriers at 300 K", "program": "Our DFT code and BoltzTraP2 26.3.1", "known_error": "We have no test on magnets, whose masses depend strongly on the functional."}, "notes": ["A carrier's mass is the harmonic mean over directions.", "The distance to the next band is the least at one k-point, among the states within 0.1 eV of the edge.", "Spin–orbit coupling on its heavy atoms can change the masses markedly.", "Real 4f levels, which are left out, can lie within the gap, and then take the place of a band edge.", "The moments are held in their order, which a real crystal may have lost at 300 K. Another order, even of nearly the same energy, can halve or double a heavy mass.", "The remaining notes are on the crystal's structure and ground state.", "Tb is calculated as trivalent, with its 4f electrons held in the core, so their moment and levels are left out. Its PAW file is pslibrary's, regenerated with an added f projector that was set by agreement with VASP.", "The gap in r²SCAN is typically 20 to 30% too narrow, by our tests.", "r²SCAN can choose the wrong magnetic order, or give one to a crystal that really has none."], "values": {"electron_mass_mₑ": 0.4, "electron_masses_by_direction_mₑ": {"along c": 0.35, "along b": 0.42, "along a": 0.45}, "electron_density_of_states_mass_mₑ": 0.38, "effective_density_of_conduction_states_at_300_K_per_cm3": 5.8e+18, "distance_to_the_next_conduction_band_of_its_spin_eV": 0.26, "hole_mass_mₑ": 0.61, "hole_masses_by_direction_mₑ": {"along c": 0.58, "along a": 0.62, "along b": 0.64}, "hole_density_of_states_mass_mₑ": 0.59, "effective_density_of_valence_states_at_300_K_per_cm3": 1.1e+19, "distance_to_the_next_valence_band_of_its_spin_eV": 0.36}, "structure": {"cell": {"a": 9.616, "b": 9.623, "c": 4.311}, "sites": [["Ag", "4c", 0.25, 0.25, 0], ["Gd", "2a", 0, 0, 0.2173], ["Tb", "2b", 0, 0.5, 0.7839], ["Se", "4d", 0.2029, 0, 0.7251], ["Se", "4e", 0, 0.2992, 0.2739]], "relaxed_in": "r²SCAN", "starting_structure": "a calculated one from the Open Quantum Materials Database"}, "ground_state": {"method": "r²SCAN", "program": "our DFT code", "energy_above_hull_meV_per_atom": 0, "magnetic_order_without_the_4f_moments_of_Tb": "antiferromagnetic"}, "notes_on_the_results": {"notes": ["The magnetic cell is twice as large as the crystal's primitive cell. That folds the bands, so the next band can be the same one, brought from another wavevector."]}, "run_times": {"this_property": ["Our DFT code, r²SCAN single point with band energies, 6 runs (16 atoms, 90 k-points, spin-polarised): from 62 s (bands at 39 k-points) to 5.7 min (bands at 320 k-points) on 16 vCPUs (Intel Xeon), summing to 18 min.", "BoltzTraP2, band interpolation and Boltzmann transport (16 atoms, 16 bands, 341 irreducible k-points): 24 s on 4 vCPUs (AMD EPYC).", "Together these used 4.9 vCPU-hours."]}}